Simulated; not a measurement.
{"formula": "NbNi4Pd", "space_group": "F-43m", "property": "magnetocrystalline anisotropy and orbital moments", "method": {"name": "r²SCAN with spin–orbit coupling, by second variation with a local stand-in for r²SCAN's exchange–correlation kernel in the spins' response", "program": "dft", "known_error": "We haven't tested its orbital moments against measurements."}, "notes": ["Orbital moments are means over a site's atoms, within atomic spheres, in second variation, and positive where parallel to the atom's spin.", "The finest k-mesh has 512 points, with 52 empty bands and a smearing of 0.1 eV."], "caution": "The crystal's structure or ground state is in some doubt; see the notes after the results.", "structure": {"cell": {"a": 6.629}, "sites": [["Nb", "4a", 0, 0, 0], ["Ni", "16e", 0.6247, 0.6247, 0.6247], ["Pd", "4c", 0.25, 0.25, 0.25]], "relaxed_in": "r²SCAN", "starting_structure": "a calculated one from the Alexandria database"}, "values": {"anisotropy_constant_MJ_per_m3": null, "spin_magnetisation_T": 0.13, "orbital_moments_μB": {"spins along a": {"Ni": 0.011}}}, "ground_state": {"method": "r²SCAN", "program": "dft", "energy_above_hull_meV_per_atom": 0, "magnetic_order": "ferromagnetic", "kind_of_order_is_decided_in_this_method": false}, "notes_on_the_results": {"notes": ["Spin–orbit coupling is added to the collinear state by second variation. In r²SCAN the spin moments within atomic spheres are Nb −0.08, Ni 0.26 μB.", "The crystal and its order are cubic, so to second order in the coupling no direction is favoured. The fourth-order constant that is left isn't calculated. In a metal it is usually some hundredths of a MJ/m³, but can be much more where an atom has a large orbital moment.", "The remaining notes are on the crystal's structure and ground state.", "The magnetic order is undecided, since the lowest states are too close to rank with confidence. DFT often gives a metal weak moments that the real one lacks, so this one's may not be real."]}, "run_times": {"this_property": ["r²SCAN single point with force-theorem magnetic anisotropy (6 atoms, 8×8×8 k-mesh, spin-polarised): 47 s on 4 vCPUs (AMD EPYC)."]}}